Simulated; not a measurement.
{"subject": "Segregation of Ru in place of Cu to the coincidence interface of Al-terminated θ-CuAl2(001) with TiN(001)", "series": ["Guests in place of Cu at the coincidence interface of Al-terminated θ-CuAl2(001) with TiN(001), in which the guest changes", "Ru in place of Cu at the interfaces of CuAl2 (θ phase), in which the other material or the faces that meet changes"], "method": "Plane-wave PAW r²SCAN, at a cutoff of 510 eV, with no spin–orbit coupling, zero-point energy or entropy. The periodic cell has 136 sites and one guest for every 0.72 nm² of the interface, 8.5 Å from its images. Its size is fixed, and its second interface, whose atoms are held, is 15.1 Å away across the CuAl2. The learned potential PET-MAD proposed forms at the interface from 14 starts. r²SCAN relaxed 1 of those forms, mostly the likeliest to be lowest. The perfect crystal, in a cell of 96 sites, was searched likewise. Throughout, the perfect crystal included, the guest replaces one Cu atom. It may prefer another sort of site, which isn't compared here. A guest beside a vacancy wasn't tried, and a large one may lie lower there. Nor was it tried on the sites of the TiN or inside that, where it may lie lower. Relaxations ran to 0.015 eV/Å, looser than the program's default, on 5 k-points with a Gaussian smearing of 0.25 eV. Each energy is a single point on 35 k-points, at a smearing of 0.15 eV, with a search for lower electronic states, extrapolated to no smearing. In those the program solves a few k-points and interpolates to the rest, which isn't its default, and the search's trials take a coarser mesh. The other cells' meshes are about as dense. The other methods are such single points on r²SCAN's lowest structures, scaled to their own volume of CuAl2: PBEsol (480 eV, lengths × 1.0011) and RPBE (480 eV, lengths × 1.0199). Neighbours are an element's atoms up to 1.25 times as far as its nearest. A segregation energy is a form's energy less that of the guest's lowest form in the perfect crystal, so a negative one means that the interface binds it. Whether the guest would dissolve or precipitate isn't tested.", "known_errors": "In our tests on 6 cases at interfaces, twice the area moved the lowest segregation energy by 0.04 eV on average (8% of the mean size, and at most 0.11 eV), and the change in the work of separation by 0.07 eV on average (8% of the mean size, and at most 0.18 eV). Harder searches on other potentials found a form over 0.05 eV lower, in the bulk or at the interface, in none of 20 random cases, and on the faces in 4 of 20. None of those tests had a compound wire or SiO2. ", "lab_check": "Too few measurements could be compared to pass or fail our segregation energies at interfaces. Against the only one, a loosely measured enthalpy at Al's interface with Al₂O₃, r²SCAN bound the guest too weakly, by 57% of the measured size.", "clean_interface": {"method": "r²SCAN", "surface_cells_of_wire_and_partner": [1, 4], "angle_between_their_shortest_lattice_vectors_deg": 0.0, "wire_strain_percent": 0, "partner_principal_strains_percent": [0.3, 0.3], "wire_thickness_A": 15.1, "partner_thickness_A": 8.5, "wire_atoms_in_a_full_layer": 12, "wire_atoms_added_at_the_interface": 0, "wires_outer_layers": [{"atoms": 8, "spacing_from_the_partners_first_layer_A": 2.02}, {"atoms": 4, "spacing_from_the_partners_first_layer_A": 3.23}], "pairs_across_the_interface": {"Al-N": {"shortest_A": 1.96, "within_2.3_A": {"pairs_per_nm2": 11.1, "mean_A": 1.96}}, "Al-Ti": {"shortest_A": 2.92, "within_3.37_A": {"pairs_per_nm2": 44.4, "mean_A": 2.97}}, "Cu-N": {"shortest_A": 3.82}, "Cu-Ti": {"shortest_A": 3.28, "within_3.5_A": {"pairs_per_nm2": 5.6, "mean_A": 3.28}}}, "work_of_separation_J_m2": 1.68, "work_of_adhesion_against_a_perfect_face_J_m2": 1.68, "work_of_parting_one_layer_within_the_wire_J_m2": 2.53, "found_by": "learned potentials' searches over translations and the number of the wire's formula units, with the lowest forms relaxed in r²SCAN. The orientation and termination were chosen, and the interface was kept sharp."}, "in_the_perfect_crystal": [{"form": "in place of Cu", "r²SCAN": {"site_without_the_guest": {"neighbours": "2 Cu at a mean 2.40 Å and 8 Al at a mean 2.56 Å", "Voronoi_volume_A3": 12.1}, "guest_to_neighbours_A": {"Cu": [2.49, 2.49], "Al": [2.53, 2.53, 2.54, 2.54, 2.54, 2.54, 2.54, 2.54]}, "guest_Voronoi_volume_A3": 12.1, "largest_move_of_the_host_A": 0.09, "guest_Bader_charge_e": -4.13}}], "at_the_interface": [{"form": "in place of Cu, 2.2 Å from the plane", "such_places_per_nm2": 5.55, "r²SCAN": {"site_without_the_guest": {"neighbours": "8 Al at a mean 2.55 Å, 1 Cu at a mean 2.51 Å and 1 Ti at a mean 3.28 Å", "Voronoi_volume_A3": 13.1}, "guest_to_neighbours_A": {"Al": [2.44, 2.44, 2.44, 2.44, 2.61, 2.61, 2.61, 2.61], "Cu": [2.59], "Ti": [3.28]}, "guest_Voronoi_volume_A3": 12.8, "largest_move_of_the_host_A": 0.12, "guest_Bader_charge_e": -4.57, "segregation_energy_eV": -0.92}}], "lowest_form": {"segregation_energy_eV": {"r²SCAN": -0.92, "PBEsol": -0.78, "RPBE": -0.75}, "agreement": "The methods agree on the sign. In r²SCAN, PBEsol and RPBE the interface binds the guest. They span 0.17 eV, or 18% of the largest."}, "cohesion": {"method": "The cell is parted between its two materials by 13 Å of vacuum, with a dipole correction, and relaxed. The change in the work of separation is the guest's energy on the faces less that in its lowest form at the interface (Rice and Wang's measure), so a positive one strengthens it and a negative one embrittles it. This is ideal brittle parting, with no plasticity, and it matters only as far as the guest gathers there. r²SCAN relaxed 4 of the potential's forms on the faces. The two materials stay joined at the cell's second interface.", "lab_check": "This sort missed its lab check, of the sign of a guest's effect on adhesion. With the guest in the lowest form that counted on either face, r²SCAN (in some cases r²SCAN+rVV10) had the right sign in 12 of 13 cases where it lowers a measured adhesion, and in 6 of 11 where it raises one (3 of 11 before we found values on oxides' faces unsound, and stopped counting them). With the guest kept on the wire's face those were 9 of 13 and 9 of 11. Most of the measurements are loose, and a bare face can be far more reactive than a real one.", "with_the_guest_on_the_face_of_the_wire": {"form": "in place of Cu, 0.8 Å beneath the outermost plane of the face of CuAl2", "r²SCAN": {"site_without_the_guest": {"neighbours": "8 Al at a mean 2.54 Å and 1 Cu at a mean 2.46 Å", "Voronoi_volume_A3": 13.7}, "guest_to_neighbours_A": {"Al": [2.47, 2.47, 2.48, 2.48, 2.6, 2.6, 2.6, 2.6], "Cu": [2.57]}, "guest_Voronoi_volume_A3": 14.3, "largest_move_of_the_host_A": 0.31, "guest_Bader_charge_e": -4.25, "change_in_work_function_eV": 0.13, "segregation_energy_eV": -0.3}, "change_in_work_of_separation_eV_per_guest": {"r²SCAN": 0.62, "PBEsol": 0.54, "RPBE": 0.56}, "at_this_coverage": {"r²SCAN": {"J_m2": 0.14, "percent_of_the_clean_work": 8.2}}, "agreement": "The methods agree on the sign. In r²SCAN, PBEsol and RPBE it raises the work of separation of the interface. They span 0.08 eV, or 13% of the largest."}, "with_the_guest_on_the_face_of_the_other_material": {"form": "1.7 Å beyond the outermost plane of the face of TiN, with one Cu site left empty on the other face", "r²SCAN": {"site_without_the_guest": {"neighbours": "8 Al at a mean 2.54 Å and 1 Cu at a mean 2.46 Å", "Voronoi_volume_A3": 13.7}, "guest_to_neighbours_A": {"N": [1.92], "Ti": [2.31, 2.82, 2.82]}, "largest_move_of_the_host_A": 0.32, "guest_Bader_charge_e": -0.45, "change_in_work_function_eV": 0.17, "segregation_energy_eV": 5.02}, "change_in_work_of_separation_eV_per_guest": {"r²SCAN": 5.94, "PBEsol": 5.99, "RPBE": 5.4}, "at_this_coverage": {"r²SCAN": {"J_m2": 1.32, "percent_of_the_clean_work": 78.7}}, "agreement": "The methods agree on the sign. In r²SCAN, PBEsol and RPBE it raises the work of this parting, which isn't the easiest. They span 0.59 eV, or 10% of the largest."}}, "structure": {"about": "The lowest form at the interface, relaxed in r²SCAN, in Å, from the guest outwards. The interface is normal to z.", "cell": [[6.001, 6.001, 0.0], [-6.001, 6.001, 0.0], [0.0, 0.0, 23.593]], "atoms": "Ru 0.00 0.00 0.00; Al 1.55 -1.42 1.24; Al -1.44 -1.53 1.24; Al 1.42 1.55 1.24; Al -1.55 1.43 1.24; Cu 0.00 0.00 -2.59; Al 2.02 0.93 -1.37; Al -2.01 -0.93 -1.38; Al 0.93 -2.01 -1.38; Al -0.93 2.02 -1.38; Ti 0.00 0.00 3.28; N 1.50 -1.49 3.20; N -1.50 -1.50 3.21; N -1.50 1.50 3.20; N 1.50 1.50 3.20; Cu -3.00 -3.00 0.03; Cu 3.00 -3.00 0.03; Al -3.97 0.97 -1.39; Al -0.96 -3.97 -1.40; Al 0.96 3.97 -1.40; Al 3.98 -0.97 -1.39; Al -0.96 -2.06 -3.75; Al -2.06 0.97 -3.75; Al 2.07 -0.96 -3.74; Al 0.97 2.06 -3.75; Ti 0.01 -3.02 3.32; Ti -3.02 0.01 3.32; Ti 3.03 0.00 3.32; Ti 0.00 3.03 3.32; Al 1.46 -4.45 1.23; Al -4.45 -1.46 1.24; Al 4.46 1.46 1.24; Al -1.47 4.47 1.24; Cu -3.00 -3.00 -2.47; Cu -3.00 3.00 -2.48; Cu 0.01 0.00 -4.95; N 0.00 0.00 5.36; Ti 3.00 -3.00 3.30; Ti -3.00 -3.00 3.30; Al -3.94 -0.96 -3.71; Al 3.95 0.96 -3.72; Al 0.96 -3.95 -3.72; Al -0.95 3.95 -3.72; N -4.50 -1.50 3.21; N 1.50 -4.50 3.21; N -1.50 -4.50 3.21; N -1.50 4.50 3.21; Ti -1.49 1.49 5.33; Ti 1.49 -1.48 5.33; Ti -1.49 -1.49 5.33; Ti 1.49 1.50 5.33; Cu 6.00 0.00 0.01; N -2.99 0.00 5.36; N 0.00 -3.00 5.35; N 0.00 3.00 5.35; N 3.00 0.00 5.35; Cu -3.00 -3.00 -4.92; Cu -3.00 3.00 -4.92; Cu -6.00 0.00 -2.51; Al -0.97 2.04 -6.15; Al -2.03 -0.97 -6.15; Al 0.98 -2.04 -6.15; Al 2.05 0.98 -6.15; N -3.00 -3.00 5.35; N -2.99 3.00 5.35; Ti 0.00 -6.00 3.30; Ti -4.49 -1.50 5.34; Ti -1.50 -4.49 5.34; Ti 1.51 -4.49 5.34; Ti -1.50 4.50 5.34; Cu 0.01 0.00 -7.33; Al -0.96 -3.95 -6.12; Al -3.95 0.97 -6.12; Al 0.97 3.96 -6.12; Al 3.96 -0.97 -6.12; Ti 0.01 0.00 7.46; Cu -5.99 0.00 -4.92; N -1.49 -1.49 7.50; N -1.49 1.51 7.50; N 1.51 -1.50 7.50; N 1.51 1.50 7.50; Ti -3.00 0.01 7.46; N -6.00 0.00 5.36; Ti 0.01 -3.00 7.46; Ti 0.01 3.01 7.46; Ti 3.02 0.00 7.46; Cu -2.99 -3.00 -7.33; Cu -2.99 3.00 -7.33; Ti -2.99 -3.00 7.47; Ti -2.99 3.00 7.47; Al -0.95 -2.04 -8.53; Al -2.04 0.97 -8.53; Al 0.97 2.05 -8.53; Al 2.05 -0.96 -8.53; N -1.49 -4.49 7.50; N -4.49 1.50 7.50; N -4.49 -1.50 7.50; N 4.51 -1.49 7.50; Al -3.94 -0.95 -8.52; Al 0.97 -3.95 -8.53; Al 3.96 0.96 -8.53; Cu -5.99 0.00 -7.31; Al -0.95 3.96 -8.53; N 0.01 0.01 9.56; Ti -5.99 0.00 7.47; Cu 0.01 0.01 -9.72; Ti -1.50 -1.48 9.57; Ti -1.48 1.52 9.57; Ti 1.50 -1.50 9.57; Ti 1.52 1.50 9.57; N -2.99 0.01 9.53; N 0.01 -2.99 9.53; N 0.01 3.01 9.53; N 3.01 0.01 9.53; N -2.99 -2.99 9.56; N -2.99 3.01 9.56; Cu -2.99 -2.99 -9.72; Cu -2.99 3.01 -9.72; Ti -1.48 -4.49 9.57; Ti -4.48 1.50 9.57; Ti 4.50 -1.49 9.57; Ti 1.50 4.50 9.57; Al -1.99 -0.99 -10.92; Al 1.01 -2.00 -10.92; Al -0.98 2.01 -10.92; Al 2.02 1.00 -10.92; N -5.99 0.01 9.56; Cu -5.99 0.01 -9.70; Cu 0.01 0.01 11.47; Al -0.98 -3.99 -10.92; Al -3.99 1.00 -10.92; Al 1.01 4.00 -10.92; Al 4.01 -0.99 -10.92; Cu -2.99 -2.99 11.47; Cu -2.99 3.01 11.47; Cu -5.99 0.01 11.47"}, "run_times": ["relaxations with the learned potential PET-MAD, which propose the guest's sites, 3 runs (96 to 136 atoms): 93 to 125 s each on 16 vCPUs (AMD EPYC).", "r²SCAN relaxation, 7 runs (96 to 136 atoms): 94 to 549 s each on 8 vCPUs (AMD EPYC, AMD EPYC 9755, Intel Xeon).", "r²SCAN single point, with a search for lower electronic states, in the DFT code (96 atoms): 359 s on 8 vCPUs (AMD EPYC).", "r²SCAN single point, with a search for lower electronic states, in the DFT code, 3 runs (96 to 136 atoms): 420 to 1,668 s each on 16 vCPUs (AMD EPYC, Intel Xeon, Intel Xeon Platinum 8259CL).", "PBEsol stresses of the perfect crystal, for its lattice, in the DFT code (6 atoms): 51 s on 16 vCPUs (AMD EPYC).", "PBEsol single point, with a search for lower electronic states, in the DFT code, 2 runs (96 atoms): 186 to 227 s each on 8 vCPUs (Intel Xeon).", "RPBE stresses of the perfect crystal, for its lattice, in the DFT code (6 atoms): 49 s on 16 vCPUs (AMD EPYC).", "RPBE single point, with a search for lower electronic states, in the DFT code, 2 runs (96 atoms): 235 to 362 s each on 8 vCPUs (AMD EPYC, Intel Xeon).", "PBEsol single point, with a search for lower electronic states, in the DFT code, 3 runs (136 atoms): 26 to 32 s each on one H100.", "PBEsol single point, with a search for lower electronic states, in the DFT code (136 atoms): 371 s on 16 vCPUs (AMD EPYC).", "RPBE single point, with a search for lower electronic states, in the DFT code, 3 runs (136 atoms): 27 to 29 s each on one H100.", "RPBE single point, with a search for lower electronic states, in the DFT code (136 atoms): 401 s on 16 vCPUs (AMD EPYC).", "r²SCAN relaxation, 2 runs (136 atoms): 532 to 1,258 s each on 16 vCPUs (Intel Xeon 6975P-C).", "r²SCAN relaxation, 2 runs (136 atoms): 25 to 30 s each on one H100.", "r²SCAN single point, with a search for lower electronic states, in the DFT code (136 atoms): 48 s on one H200.", "r²SCAN single point, with a search for lower electronic states, in the DFT code, 2 runs (136 atoms): 43 to 50 s each on one H100.", "PBEsol single point, with a search for lower electronic states, in the DFT code (136 atoms): 27 s on one H200.", "RPBE single point, with a search for lower electronic states, in the DFT code (136 atoms): 24 s on one H200."]}